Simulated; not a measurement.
{"formula": "LaPt3Cu2", "space_group": "P6/mmm", "property": "relaxed structure and formation energy", "method": {"name": "r²SCAN", "program": "our DFT code", "known_error": "On alloys and other crystals with few anions or none in our tests, it missed measured formation enthalpies by 0.05 eV per atom and volumes by 1.5% on average. Its competing phases and elements may have used any of our builds. Put on one zero, their energies agreed within 0.13 meV per atom in nine of ten, but about one magnetic run in fifty ended in another state."}, "notes": ["A learned potential took the relaxation's first steps, and DFT finished it. No distortion of lower symmetry was looked for, except any that an order of spins or orbitals brings, so the crystal may be unstable against one.", "The values with spin–orbit coupling rest on a further run, with no atom moved. All the others leave it out. In our tests on six compounds, our DFT code and VASP differed by 0.01 eV per atom on average in the coupling's effect on the formation energy.", "The hull is built from a list of measured and predicted phases of these elements, in the same method. Most of those were relaxed by a learned potential and then loosely by DFT, which in a few left the potential's cell as it was.", "In our tests the cohesive energies of 22 transition metals missed by 0.4 eV per atom on average, and a compound carries its elements' errors in proportion.", "The states at the Fermi level are averaged over about 0.1 eV.", "The formation energy is relative to double hcp La, fcc Pt and fcc Cu.", "Our list of phases has no other structure of this formula, so none was compared."], "values": {"formation_energy_eV_per_atom": -0.747, "energy_above_hull_meV_per_atom": 0, "cohesive_energy_eV_per_atom": 5.54, "band_gap_eV": 0.0, "states_at_fermi_level_per_eV_per_atom": 0.43, "unenhanced_sommerfeld_coefficient_mJ_per_K2_per_mol_of_atoms": 1.02, "density_g_per_cm3": 13.59, "volume_Å3_per_atom": 17.33, "magnetic_order": "none", "formation_energy_with_spin_orbit_eV_per_atom": -0.731, "band_gap_with_spin_orbit_eV": 0.0, "states_at_fermi_level_with_spin_orbit_per_eV_per_atom": 0.45, "dimensions_of_bonding": 3, "is_polar": false, "nearest_neighbours_Å": {"Pt–Cu": 2.57, "La–Cu": 3.14}, "neighbours": {"La": "6 Cu at 3.14 Å, 12 Pt at 3.39 Å and 2 La at 4.07 Å", "Pt": "4 Cu at 2.57 Å, 4 Pt at 2.72 Å and 4 La at 3.39 Å [icosahedron]", "Cu": "6 Pt at 2.57 Å, 3 La at 3.14 Å and 3 Cu at 3.14 Å"}, "lowest_mixture_of_other_formulas": [{"formula": "La2Pt5Cu5", "space_group": "Pmmm", "share_of_atoms": 0.667, "formation_energy_eV_per_atom": -0.688, "structure_is_by_analogy": true}, {"formula": "LaPt4Cu", "space_group": "P-6m2", "share_of_atoms": 0.333, "formation_energy_eV_per_atom": -0.775, "structure_is_by_analogy": true}], "energy_above_that_mixture_meV_per_atom": -31}, "structure": {"cell": {"a": 5.431, "c": 4.071}, "sites": [["La", "1a", 0, 0, 0], ["Pt", "3g", 0.5, 0, 0.5], ["Cu", "2c", "1/3", "2/3", 0]], "relaxed_in": "r²SCAN", "before_relaxation": {"source": "a calculated one from the Open Quantum Materials Database", "space_group": "P6/mmm", "cell": {"a": 5.469, "c": 4.118}, "sites": [["La", "1a", 0, 0, 0], ["Pt", "3g", 0.5, 0, 0.5], ["Cu", "2c", "1/3", "2/3", 0]]}}, "notes_on_the_results": {"notes": ["The relaxed crystal is itself among the listed phases, one built by analogy with a form of LaNi₃Cu₂.", "No lower state came from starting with parallel spins."]}, "run_times": {"relaxation_and_ground_state": ["The learned potential PET-MAD, first guess at the structure, which DFT may not use (6 atoms): 17 s on 4 vCPUs (AMD EPYC).", "Our DFT code, r²SCAN single point, 5 runs (6 atoms): from 8 s (150 k-points, spin-polarised) to 13 s (972 k-points) on 4 vCPUs (AMD EPYC), summing to 50 s.", "Our DFT code, r²SCAN relaxation, 2 runs (6 atoms): 12 s (441 k-points, 5 steps) and 14 s (972 k-points, 4 steps) on 4 vCPUs (AMD EPYC).", "Our DFT code, r²SCAN single point with band energies (6 atoms, 490 k-points, bands at 171 k-points): 12 s on 4 vCPUs (AMD EPYC).", "Our DFT code, r²SCAN single point with density of states (6 atoms, 189 k-points, 1,512-point k-mesh for the density of states): 13 s on 4 vCPUs (AMD EPYC).", "Our DFT code, r²SCAN+SOC single point with density of states (6 atoms, 189 k-points, 1,512-point k-mesh for the density of states): 18 s on 16 vCPUs (AMD EPYC).", "Together these used 13 vCPU-minutes."]}}